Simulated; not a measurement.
{"formula": "Nb4Cr2Al3C3", "space_group": "C2/c", "property": "magnetic ground state among collinear orders", "method": {"name": "r²SCAN", "program": "dft", "known_error": "On metals of V to Ni other than oxides and halides in our tests, it told rightly whether a magnet has a net moment or is an antiferromagnet in 82 of 96, made strong magnets' net moments 14% too large on average, and gave moments to 13 of 22 that have no magnetic order. Its competing phases and elements may have used any of our builds. Put on one zero, their energies agreed within 0.13 meV per atom in nine of ten, but about one magnetic run in fifty ended in another state."}, "notes": ["The moments are spins alone, and a site's is that within a sphere whose radius is about 0.4 of its atom's shortest bond.", "A label such as Al1 counts that element's sites, in the structure's order.", "r²SCAN puts the magnetic metals Cr, Fe and Co too low in energy beside many of their compounds, so one that has been made can seem unstable, most of all where that element is among its competing phases.", "Plain r²SCAN's moments in the antiferromagnetic metals that we tested were about right where the measured ones are large, but 1 to 2 μB too high where those are about 2 μB or less. Plain r²SCAN also gives moments, small or large, to many metals that have no magnetic order."], "caution": "Some of these results are doubtful; see the notes after them.", "structure": {"cell": {"a": 9.176, "b": 5.28, "c": 13.798, "beta": 102.78}, "sites": [["Nb", "8f", 0.1137, 0.0852, 0.091], ["Nb", "8f", 0.2201, 0.0833, 0.409], ["Cr", "8f", 0.0541, 0.4168, 0.9159], ["Al", "4e", 0, 0.8901, 0.25], ["Al", "8f", 0.152, 0.4325, 0.2499], ["C", "4c", 0.25, 0.25, 0], ["C", "8f", 0.0814, 0.2556, 0.5001]], "relaxed_in": "r²SCAN", "starting_structure": "a calculated one from the Open Quantum Materials Database"}, "values": {"magnetic_order": "antiferromagnetic", "kind_of_order_is_decided_in_this_method": true, "net_moment_μB_per_formula_unit": 0.0, "site_moments_μB": {"Cr": [1.83, -1.83, 1.77, -1.77], "Al1": [0.05, -0.05], "Al2": [0.04, -0.04], "C1": [0.05, -0.05, 0.0]}, "list_of_orders": [{"order": "the ground state's order (spins opposed in all of the Cr–Cr pairs at 2.90 Å and half at 4.26 Å)", "energy_meV_per_magnetic_atom": -36}, {"order": "spins opposed in all of the Cr–Cr pairs at 2.90 Å and none at 4.26 Å", "energy_meV_per_magnetic_atom": -33}, {"order": "parallel spins", "energy_meV_per_magnetic_atom": 0}, {"order": "spins opposed in all of the Cr–Cr pairs at 2.90 Å and all at 4.26 Å", "energy_meV_per_magnetic_atom": 0.3}]}, "ground_state": {"method": "r²SCAN", "program": "dft", "energy_above_hull_meV_per_atom": 115}, "notes_on_the_results": {"notes": ["By their coarse meshes of k-points, the list's energies can be several meV off.", "Spins are opposed in all of the Cr–Cr pairs at 2.86 Å.", "This is the lowest state found from 18 collinear starts. The list's distances and energies, per Cr, are from rougher runs with fewer k-points, on the structure relaxed from parallel spins. With the two compared states relaxed and with the full k-points, this state lies 43 meV per Cr below parallel spins. The list leaves out further states, from +12.5 up.", "In its magnetic order, a distortion shifts atoms by up to 0.01 Å, which is averaged out in the structure that is given."]}}